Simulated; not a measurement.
{"formula": "CaCrB3O7", "space_group": "Cmme", "property": "magnetic ground state among collinear orders", "method": {"name": "r²SCAN+U (U = 1 eV on Cr)", "program": "dft", "known_error": "On oxides and halides with a U in our tests, it told rightly whether a magnet has a net moment or is an antiferromagnet in 158 of 184, missed measured ordered moments by 0.3 μB on average, and gave an order to 10 of 11 that really have none. Its competing phases and elements may have used one too. Put on one zero, their energies agreed within 0.13 meV per atom in nine of ten, but about one magnetic run in fifty ended in another state."}, "notes": ["The moments are spins alone, and a site's is that within a sphere whose radius is about 0.4 of its atom's shortest bond.", "In our tests on oxides, the gap in r²SCAN with a U missed measured ones by 0.5 eV on average, and was about as often too wide as too narrow."], "caution": "Some of these results are doubtful; see the notes after them.", "values": {"magnetic_order": "ferromagnetic", "kind_of_order_is_decided_in_this_method": false, "net_moment_μB_per_formula_unit": 3.0, "magnetisation_T": 0.33, "site_moments_μB": {"Cr": 2.41}, "list_of_orders": [{"order": "spins opposed in none of the Cr–Cr pairs at 3.96 Å, all at 4.48 Å and all at 5.92 Å", "energy_meV_per_magnetic_atom": -0.1}, {"order": "spins opposed in none of the Cr–Cr pairs at 3.96 Å, all at 4.48 Å and none at 5.92 Å", "energy_meV_per_magnetic_atom": -0.1}, {"order": "spins opposed in none of the Cr–Cr pairs at 3.96 Å, none at 4.48 Å and all at 5.92 Å", "energy_meV_per_magnetic_atom": -0.1}, {"order": "parallel spins", "energy_meV_per_magnetic_atom": 0}, {"order": "spins opposed in all of the Cr–Cr pairs at 3.96 Å, none at 4.48 Å and none at 5.92 Å", "energy_meV_per_magnetic_atom": 0.0}]}, "structure": {"cell": {"a": 7.925, "b": 11.839, "c": 4.483}, "sites": [["Ca", "4e", 0.25, 0.25, 0], ["Cr", "4c", 0, 0, 0], ["B", "4b", 0.25, 0, 0.5], ["B", "8m", 0, 0.1386, 0.4568], ["O", "4g", 0, 0.25, 0.3229], ["O", "8m", 0, 0.1373, 0.7671], ["O", "16o", 0.1476, 0.0742, 0.3075]], "relaxed_in": "r²SCAN+U (U = 1 eV on Cr)", "starting_structure": "a guess, made by putting other elements into another crystal's structure, and relaxing or resizing it with learned potentials"}, "ground_state": {"method": "r²SCAN+U", "program": "dft", "energy_above_hull_meV_per_atom": 0}, "notes_on_the_results": {"notes": ["By their coarse meshes of k-points, the list's energies can be several meV off.", "The lowest orders that were compared lie within 1 meV per magnetic atom of each other, so in this method the crystal would order only below about 10 K, if at all, unless other pairs of spins couple more strongly.", "The magnetic order is undecided, since the lowest states are too close to rank with confidence. One of them has opposed spins and no net moment, and the values are for another.", "No state is clearly lower than this one, of those found from 11 collinear starts. The list's distances and energies, per Cr, are from rougher runs with fewer k-points, on the structure relaxed from parallel spins. With the full k-points, and relaxed only where that promised a gain, the best other state lies 0.1 meV per Cr lower. That is so slight that parallel spins are shown by convention. The gap depends on the order: in r²SCAN+U and on the same k-points, another state, with opposed spins and no net moment, has a gap that is 0.41 eV wider. The list leaves out further states, from 0.0 up."]}}